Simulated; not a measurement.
{"formula": "Cd2OSe", "space_group": "I-42d", "property": "point defect", "of": {"defect": "F on O's site"}, "method": {"name": "HSE06 supercell at one k-point, with the atoms held where r²SCAN left them after a search in PBEsol, and corrected for its size", "program": "VASP 6.6.1, with our DFT code for the band gap and the permittivities, and pydefect 0.10.1 for the correction", "known_error": "Twenty donors' levels were 0.13 eV from measured ones on average, but the eight deeper than 0.1 eV were 0.3 off and the worst 1.2."}, "notes": ["Charges from +1 to −1 were calculated, in a supercell of 48 atoms whose images lie 10.4 Å apart. There, at one mean-value k-point, away from Γ, VASP relaxed nine defect structures with PBEsol, and then, with r²SCAN, the best at each charge that the defect held. A relaxation stops, often at its first step in the second functional, once it is predicted to gain under 4 meV more in the first or 8 meV in the second, and that gain is counted. One that runs out of steps may have up to 50 meV left. The size correction (after Kumagai and Oba) uses a static permittivity of 12.2 to 12.7 by axis, from our DFT code's perturbation theory with r²SCAN. That functional gives this crystal a direct gap of only 0.29 eV, so the permittivity is a rough one, from a coarse k-mesh that avoids the points of high symmetry.", "Only the nearest neighbours are listed, so longer bonds may be left out.", "A shallow level's depth isn't the hybrid's own, since the model takes its mass and permittivity from the study in r²SCAN.", "The remaining notes are on the crystal's structure and ground state.", "The gap of an oxide of Zn, Cd, In or tetravalent Sn in r²SCAN is often half the real one."], "caution": "Some of these results are doubtful; see the notes after them.", "structure": {"cell": {"a": 5.609, "c": 10.962}, "sites": [["Cd", "8d", 0.1815, 0.25, 0.125], ["O", "4a", 0, 0, 0], ["Se", "4b", 0, 0, 0.5]], "relaxed_in": "r²SCAN", "starting_structure": "a calculated one from the Alexandria database"}, "values": {"host_band_gap_eV": 0.84, "stable_charges": [1, 0], "transition_levels": [{"charges": "+1/0", "above_valence_band_eV": 0.84, "below_conduction_band_eV": 0.0, "kind": "shallow donor"}]}, "ground_state": {"method": "r²SCAN", "program": "our DFT code", "energy_above_hull_meV_per_atom": 84, "magnetic_order": "none"}, "notes_on_the_results": {"notes": ["VASP then ran HSE06 on two of the defect's structures and on the perfect cell, with the atoms held. Those are the states that were stable in r²SCAN or might become so, and the hybrid hasn't tested any other charge. The valence-band top is the perfect cell's highest level, moved by r²SCAN's step from its k-point to the true top, and the gap of 0.8 eV is HSE06's by our DFT code.", "As the Fermi level rises through the gap, the defect's charge goes from +1 to 0. (+1/0) is shallow: no deeper state of its electron was found, and a hydrogen-like model with a calculated band mass of 0.092 free-electron masses binds it by under 0.01 eV. No negative state was found to be stable in the gap.", "Counting from the valence-band top, the study from r²SCAN's energies, in the same gap, has (+1/0) shallow, under 0.01 eV from the conduction-band bottom by a hydrogen-like model.", "At a charge of +1, it has 4 Cd at 2.43 Å, where O had 4 Cd at 2.21 Å.", "In HSE06 some of the charge is in a band at a charge of 0, so that state is left out.", "At a charge of −1 the extra electrons spread widely from each of the search's usual starting structures that settled in PBEsol, whose conduction band lies too low. So three distorted starting structures were relaxed again at a k-point where that band lies 0.90 eV higher. The lowest structure that kept those electrons localised was relaxed in r²SCAN at the usual k-point, and kept them there too.", "These further numbers aren't settled. A state at a charge of 0 isn't counted, since some of the charge is in a band. If it is counted, then by HSE06's own states, at +1 and 0, (+1/0) lies 0.96 eV inside the conduction band. The energy of so spread an electron depends on the cell. At its one k-point, the perfect crystal's lowest empty level lies 1.29 eV above the conduction-band bottom, and the electron gains up to 0.13 eV by exchange with itself."]}, "run_times": {"this_property": ["Our DFT code, r²SCAN single point (8 atoms, 75 k-points): 8 s on 4 vCPUs (Intel Xeon Platinum 8375C).", "Our DFT code, HSE06 single point (8 atoms, 5×5×5 k-mesh): 34 s on 16 vCPUs (AMD EPYC).", "Our DFT code, HSE06 single point with band energies (8 atoms, 5×5×5 k-mesh, bands at 3 k-points): 47 s on 16 vCPUs (AMD EPYC).", "Our DFT code, r²SCAN single point with band energies (8 atoms, 5×5×5 k-mesh, bands at 4 k-points): 7 s on 4 vCPUs (AMD EPYC).", "Our DFT code, r²SCAN DFPT permittivity and Born charges with their ground state (8 atoms, 75 k-points): 7.1 min on 4 vCPUs (Intel Xeon 6975P-C).", "Our DFT code, r²SCAN DFPT Γ-point phonons with their ground state (8 atoms, 75 k-points): 57 min on 4 vCPUs (Intel Xeon Platinum 8375C).", "pydefect, finite-size charge corrections, 10 runs: 2 s each on 4 vCPUs, summing to 20 s.", "Its runs, timed or not, include those on the perfect crystal, and the semilocal search for the defect's structures."]}}